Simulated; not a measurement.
{"formula": "Pt2AuZn", "space_group": "P4/mmm", "property": "plasma frequency and Fermi velocity", "method": {"name": "r²SCAN", "program": "The DFT code and BoltzTraP2 26.3.1", "known_error": "In our tests on 28 metals, its plasma frequencies missed the measured ones by 13% in the median and were mostly too high, most of all in the magnets Fe and FeSn, at 1.7 and 2.6 times the measured."}, "notes": ["BoltzTraP2 interpolated the bands from 288 irreducible k-points. The sums over the Fermi surface are at 300 K, without spin–orbit coupling. The plasma frequency is Drude's, unscreened. All electrons are taken to have one mean free path λ, which isn't calculated. Correlations that make electrons heavier are left out."], "values": {"plasma_frequency_eV": 7.42, "rms_fermi_velocity_1e5_m_per_s": 9.59, "resistivity_times_mean_free_path_1e-16_ohm_m2": 8.93, "lowest_plasma_frequency_eV": 7.22, "highest_plasma_frequency_eV": 7.52, "resistivity_times_mean_free_path_along_best_axis_1e-16_ohm_m2": 8.31, "resistivity_times_mean_free_path_along_worst_axis_1e-16_ohm_m2": 10.5}, "structure": {"cell": {"a": 2.851, "c": 7.505}, "sites": [["Pt", "2g", 0, 0, 0.2747], ["Au", "1c", 0.5, 0.5, 0], ["Zn", "1d", 0.5, 0.5, 0.5]], "relaxed_in": "r²SCAN", "starting_structure": "a calculated one, made by putting other elements into a structure from the Materials Project or the Crystallography Open Database and relaxing it with the learned potential PET-OMat"}, "ground_state": {"method": "r²SCAN", "program": "dft", "energy_above_hull_meV_per_atom": 34, "magnetic_order": "none"}, "notes_on_the_results": {"notes": ["The plasma frequency is 7.52 eV in the ab plane and 7.22 along c, with a root mean square of 7.42. On their own k-mesh, these sums have 0.35 states per eV and atom at the Fermi level.", "The resistivity times λ is 8.31 × 10⁻¹⁶ Ω m² in the ab plane and 10.5 along c, with a harmonic mean of 8.93."]}, "run_times": {"this_property": ["r²SCAN single point with band energies, 3 runs (4 atoms, 726 k-points): from 11 s (bands at 126 k-points) to 17 s (bands at 320 k-points) on 4 vCPUs (AMD EPYC), summing to 40 s.", "BoltzTraP2, band interpolation and Boltzmann transport, 2 runs (4 atoms, 6 bands): 10 s (126 irreducible k-points) and 13 s (288 irreducible k-points) on 4 vCPUs (AMD EPYC).", "Together these used 4.2 vCPU-minutes."]}}